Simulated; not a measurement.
{"material": "amorphous SiO₂/largely crystalline HfO₂ with an oxide layer of 75% Ge and 25% Y", "family": "dipole layers between amorphous silica and largely crystalline hafnia", "design": {"dopant": "Ge", "codopant": "Y", "share": 25}, "added_cations_1e14_per_cm2": {"Ge": 5.44, "Y": 1.81}, "method": "Learned potentials made this structure. NEP89 quenched the two films, and PET-MAD relaxed them, and then, with every mass set to 25 u, melted the middle of the stack at 5000 K, held it at 3200 K for 4.5 ps, cooled it to 1400 K in 9 ps and then to 100 K, and relaxed it. r²SCAN at 500 eV (PAW, Γ point, dipole correction) then relaxed it for up to 12 steps, towards 0.12 eV/Å. Atoms tagged 0 stayed where the potentials put them, and those tagged 2 moved as one body. The undoped stacks' and crystalline oxides' values were calculated beforehand in the DFT code, with the same PAW files. A threshold shift is the vacuum step of a blank, which is the same stack with a layer of HfO₂, less this stack's.", "check_against_measurements": "This method missed its check: for six elements, differences between mean shifts were 0.32 V off, where 0.25 was allowed and predicting no change gives 0.44. That supports a large change's direction, and not its size. The other quantities are unchecked. No measured shift was compared for Ge. Measured with Y alone, in other stacks: −0.14 V for 0.1 nm of its oxide, and −0.22 V for 0.7 nm (Zheng et al., IEEE Transactions on Electron Devices, 2022).", "limits": "There is no silicon channel, gate metal or fixed charge, and the layer was put at the interface by hand. The potentials have no explicit long-range electrostatics. PET-MAD's energies favour large dipoles more than r²SCAN's do, so it probably exaggerates differences between layers. The slab's free faces can set its gap. The melt's height is fixed by an assumed volume for each oxide, which the added thickness mostly repeats.", "note": "This is one small glass. Its step scatters from glass to glass by 0.6 to 1.2 V, depending on the layer, so only the mean of many is a prediction. A state's shares are as the DFT code divides it among the atoms, and another division would give other shares.", "zero_of_the_shifts": "The blank only adds HfO₂ to HfO₂, which should shift nothing, yet its vacuum step lies 0.26 ± 0.05 V from that of the stack with no layer, for an unknown cause. So the zero of these shifts is unsure by about that much, and those from the blank were mostly more negative than the measured ones. This layer's mean shift is negative from the blank and positive from the stack with no layer, so the calculation doesn't show which way it moves a threshold.", "threshold_shift_of_all_cells_V": {"mean": -0.084, "standard_error": 0.071, "cells": 126, "mean_from_the_stack_with_no_layer": 0.177}, "r2SCAN": {"vacuum_step_hafnia_less_silica_eV": -1.464, "slab_gap_eV": 4.384, "highest_filled_state_shares": {"O": 0.96, "Si": 0.04, "Hf": 0.0, "Ge": 0.0, "Y": 0.0}, "lowest_empty_state_shares": {"O": 0.39, "Si": 0.0, "Hf": 0.6, "Ge": 0.0, "Y": 0.0}, "threshold_shift_V": 0.514, "largest_force_left_eV_per_angstrom": 0.086, "dopants": {"Ge": {"effective_coordination_number": 4.13, "oxygen_bond_angstrom": 1.768, "share_of_its_oxygens_on_Si": 0.3, "share_of_its_oxygens_on_Hf": 0.35}, "Y": {"effective_coordination_number": 3.3, "oxygen_bond_angstrom": 2.149, "share_of_its_oxygens_on_Si": 0.29, "share_of_its_oxygens_on_Hf": 0.43}}, "Si_O_Si_bridges": 44, "oxygens_on_one_Si": 8, "O_O_bonds": 0}, "structure_from_the_learned_potentials": {"cell_angstrom": [10.5, 10.5, 29.0], "elements": "O O O O Si O O Si O O O Si O O Si O O Si O O O O O O O O O O Si O Si O Si O O Si O Si O O O O Si O Si O O Si O O Si Si Si O O Si O O O O O Si Si O Si Si O Si Si Si O O O O O O O O O O Hf Hf Hf Hf Hf O Hf O O Hf Hf O O O O O O O O Hf O O O Hf Hf O Hf O O Hf Hf O Hf O O Hf O O O O O O Hf O O Hf Hf Hf O O Hf Hf Hf O Hf O O O O O O O O O O O O Ge O Ge O O Y O O O Ge O O O Ge Y O Ge O O Ge", "tags": "01000010101100001000110010110110011101110110101010101000111111100011011021212121222121112212122222112212122111122221211112211211211122221111122111111111111111111111111", "positions_angstrom": [[1.927, 1.31, 7.578], [9.762, 8.912, 16.293], [3.949, 4.829, 5.807], [0.362, 1.265, 5.457], [1.901, 1.433, 5.945], [4.692, 8.739, 5.323], [4.396, 2.139, 15.37], [2.369, 4.428, 5.937], [1.09, 1.539, 11.88], [0.579, 6.617, 7.381], [0.66, 6.864, 11.75], [3.695, 3.067, 14.163], [9.398, 4.539, 7.158], [5.057, 4.369, 8.008], [8.849, 8.543, 6.002], [2.846, 0.21, 5.431], [0.776, 9.559, 12.19], [0.757, 1.27, 8.694], [10.086, 7.746, 5.281], [2.122, 8.178, 5.802], [6.593, 0.421, 11.435], [8.924, 5.4, 11.503], [7.41, 8.107, 5.37], [7.438, 3.297, 8.383], [5.35, 2.764, 10.134], [5.612, 6.641, 6.616], [4.719, 9.041, 11.796], [2.64, 8.2, 13.149], [5.364, 5.053, 6.577], [0.692, 4.207, 11.758], [4.273, 2.609, 11.333], [6.166, 9.104, 7.441], [8.04, 3.655, 6.906], [2.9, 3.265, 10.815], [0.162, 5.326, 9.499], [7.625, 8.214, 8.887], [9.86, 1.13, 7.89], [0.329, 0.268, 11.208], [3.402, 4.63, 14.514], [0.691, 2.611, 9.596], [2.357, 2.89, 5.383], [5.876, 8.059, 9.345], [7.561, 6.015, 10.865], [6.804, 4.389, 6.096], [1.35, 2.934, 11.056], [1.598, 4.3, 7.392], [4.015, 1.027, 11.588], [5.981, 8.136, 6.133], [8.187, 9.28, 12.687], [1.528, 5.65, 5.182], [5.096, 10.446, 11.097], [9.491, 1.085, 6.303], [6.101, 3.835, 9.173], [8.904, 10.156, 5.851], [3.611, 9.394, 7.629], [0.962, 7.053, 5.863], [2.278, 3.772, 16.734], [8.051, 9.442, 9.846], [8.125, 6.86, 9.605], [0.919, 0.02, 9.721], [6.551, 4.942, 10.233], [8.002, 10.114, 11.343], [4.2, 8.655, 13.284], [8.875, 8.168, 7.577], [4.966, 9.235, 8.52], [0.256, 5.11, 7.896], [4.624, 3.137, 12.812], [10.476, 5.499, 11.103], [3.306, 9.262, 6.029], [1.064, 8.039, 12.78], [4.879, 10.472, 9.496], [8.444, 2.309, 6.083], [2.569, 6.608, 23.756], [2.544, 8.019, 19.741], [2.565, 1.359, 23.759], [6.215, 10.055, 16.068], [6.066, 9.048, 23.814], [9.798, 2.657, 19.662], [4.314, 1.398, 21.804], [10.381, 1.28, 14.918], [9.567, 5.237, 22.284], [4.317, 2.652, 23.389], [0.818, 7.9, 23.386], [9.38, 4.272, 18.499], [7.816, 7.901, 23.386], [0.886, 7.992, 17.895], [0.826, 6.772, 19.652], [8.605, 3.448, 14.235], [7.816, 1.401, 21.804], [0.817, 2.65, 23.387], [0.808, 1.342, 19.727], [2.567, 9.049, 23.818], [2.635, 5.543, 20.177], [0.818, 4.122, 21.998], [0.813, 1.4, 21.802], [2.567, 3.8, 23.816], [9.565, 6.605, 23.756], [7.814, 6.651, 21.802], [2.352, 2.272, 13.918], [2.598, 9.393, 18.185], [6.065, 6.608, 23.756], [9.567, 3.796, 23.81], [4.183, 0.331, 18.055], [2.569, 10.487, 22.29], [9.524, 9.375, 18.277], [6.066, 1.359, 23.759], [6.066, 5.237, 22.285], [7.584, 7.169, 14.819], [9.483, 5.53, 20.202], [7.757, 6.968, 19.66], [4.162, 1.485, 19.657], [7.816, 9.374, 21.998], [6.067, 10.488, 22.289], [9.567, 9.045, 23.81], [6.067, 3.799, 23.813], [7.984, 1.497, 19.694], [4.314, 6.649, 21.799], [9.604, 7.988, 19.749], [6.268, 4.75, 13.798], [2.58, 0.151, 20.129], [9.652, 3.252, 16.862], [4.316, 4.122, 21.999], [4.316, 7.899, 23.386], [7.448, 3.241, 18.992], [1.772, 6.554, 15.855], [7.817, 2.652, 23.387], [6.062, 9.566, 18.228], [6.109, 4.494, 18.114], [4.317, 9.372, 22.0], [0.784, 0.111, 18.18], [2.8, 4.302, 18.52], [4.368, 7.003, 19.639], [9.568, 10.487, 22.287], [0.82, 9.373, 22.0], [2.567, 5.237, 22.286], [7.816, 4.124, 21.997], [6.076, 5.599, 20.072], [0.487, 4.315, 14.64], [2.338, 2.639, 19.566], [7.692, 8.335, 18.04], [0.782, 5.161, 18.427], [9.567, 1.355, 23.759], [0.816, 6.648, 21.802], [4.335, 5.641, 18.089], [4.395, 8.349, 17.998], [0.276, 8.121, 14.191], [5.013, 7.469, 13.966], [9.992, 2.96, 15.177], [2.079, 9.391, 16.064], [1.916, 4.871, 15.432], [9.275, 0.632, 11.236], [6.047, 8.203, 19.9], [1.665, 0.367, 14.258], [7.877, 5.642, 18.103], [7.972, 0.308, 18.119], [6.792, 6.817, 12.016], [6.478, 6.48, 13.709], [6.484, 3.773, 16.339], [9.568, 0.152, 20.178], [6.059, 0.515, 19.971], [6.951, 3.399, 14.706], [8.163, 9.152, 14.814], [6.702, 1.628, 14.305], [5.37, 0.711, 15.044], [4.66, 3.188, 18.783], [4.214, 10.112, 14.13], [0.86, 8.071, 15.981]]}, "structure_after_r2SCAN": {"cell_angstrom": [10.5, 10.5, 29.0], "elements": "O O O O Si O O Si O O O Si O O Si O O Si O O O O O O O O O O Si O Si O Si O O Si O Si O O O O Si O Si O O Si O O Si Si Si O O Si O O O O O Si Si O Si Si O Si Si Si O O O O O O O O O O Hf Hf Hf Hf Hf O Hf O O Hf Hf O O O O O O O O Hf O O O Hf Hf O Hf O O Hf Hf O Hf O O Hf O O O O O O Hf O O Hf Hf Hf O O Hf Hf Hf O Hf O O O O O O O O O O O O Ge O Ge O O Y O O O Ge O O O Ge Y O Ge O O Ge", "tags": "01000010101100001000110010110110011101110110101010101000111111100011011021212121222121112212122222112212122111122221211112211211211122221111122111111111111111111111111", "positions_angstrom": [[1.927, 1.31, 7.578], [10.012, 9.021, 16.247], [3.949, 4.829, 5.807], [0.362, 1.265, 5.457], [1.901, 1.433, 5.945], [4.692, 8.739, 5.323], [4.592, 2.173, 15.286], [2.369, 4.428, 5.937], [1.106, 1.491, 11.893], [0.579, 6.617, 7.381], [0.771, 6.826, 11.746], [3.888, 3.095, 14.081], [9.398, 4.539, 7.158], [5.057, 4.369, 8.008], [8.849, 8.543, 6.002], [2.846, 0.21, 5.431], [0.79, 9.507, 12.172], [0.757, 1.27, 8.694], [10.086, 7.746, 5.281], [2.122, 8.178, 5.802], [6.631, 0.396, 11.423], [8.958, 5.448, 11.467], [7.41, 8.107, 5.37], [7.438, 3.297, 8.383], [5.301, 2.68, 10.03], [5.612, 6.641, 6.616], [4.79, 9.003, 11.76], [2.734, 8.28, 13.149], [5.364, 5.053, 6.577], [0.669, 4.166, 11.763], [4.296, 2.562, 11.29], [6.166, 9.104, 7.441], [8.04, 3.655, 6.906], [2.905, 3.24, 10.862], [0.203, 5.32, 9.5], [7.607, 8.154, 8.88], [9.86, 1.13, 7.89], [0.345, 0.221, 11.204], [3.614, 4.663, 14.423], [0.706, 2.594, 9.615], [2.357, 2.89, 5.383], [5.843, 8.044, 9.331], [7.556, 5.95, 10.818], [6.804, 4.389, 6.096], [1.356, 2.901, 11.082], [1.598, 4.3, 7.392], [4.03, 0.984, 11.586], [5.981, 8.136, 6.133], [8.191, 9.275, 12.766], [1.528, 5.65, 5.182], [5.134, 10.426, 11.088], [9.491, 1.085, 6.303], [6.089, 3.795, 9.167], [8.904, 10.156, 5.851], [3.611, 9.394, 7.629], [0.962, 7.053, 5.863], [2.51, 3.861, 16.677], [8.082, 9.278, 9.942], [8.014, 6.706, 9.458], [0.929, 0.009, 9.709], [6.533, 4.817, 10.32], [8.023, 10.055, 11.388], [4.321, 8.667, 13.274], [8.875, 8.168, 7.577], [4.966, 9.235, 8.52], [0.256, 5.11, 7.896], [4.789, 3.114, 12.712], [10.521, 5.489, 11.105], [3.306, 9.262, 6.029], [1.166, 8.015, 12.772], [4.912, 10.477, 9.487], [8.444, 2.309, 6.083], [2.821, 6.748, 23.696], [2.784, 8.134, 19.669], [2.817, 1.499, 23.699], [6.424, 10.111, 16.022], [6.319, 9.188, 23.755], [10.06, 2.752, 19.534], [4.566, 1.539, 21.745], [10.603, 1.414, 14.894], [9.82, 5.377, 22.224], [4.569, 2.792, 23.329], [1.07, 8.041, 23.326], [9.626, 4.391, 18.423], [8.068, 8.041, 23.326], [1.128, 8.065, 17.832], [1.069, 6.878, 19.588], [8.808, 3.532, 14.136], [8.068, 1.541, 21.744], [1.07, 2.791, 23.327], [1.068, 1.444, 19.666], [2.82, 9.189, 23.758], [2.895, 5.661, 20.111], [1.071, 4.262, 21.938], [1.065, 1.54, 21.743], [2.82, 3.94, 23.756], [9.818, 6.745, 23.697], [8.066, 6.791, 21.742], [2.526, 2.33, 13.83], [2.845, 9.487, 18.106], [6.318, 6.748, 23.696], [9.82, 3.937, 23.75], [4.419, 0.44, 17.988], [2.822, 10.627, 22.23], [9.765, 9.502, 18.222], [6.319, 1.499, 23.699], [6.319, 5.378, 22.226], [7.687, 7.072, 14.792], [9.725, 5.655, 20.138], [8.009, 7.08, 19.591], [4.407, 1.596, 19.588], [8.069, 9.514, 21.939], [6.319, 10.628, 22.229], [9.82, 9.185, 23.75], [6.32, 3.939, 23.753], [8.237, 1.623, 19.628], [4.567, 6.789, 21.74], [9.85, 8.111, 19.683], [6.387, 4.731, 13.74], [2.831, 0.266, 20.076], [9.855, 3.434, 16.762], [4.569, 4.262, 21.939], [4.569, 8.04, 23.326], [7.703, 3.376, 18.958], [2.053, 6.628, 15.817], [8.07, 2.792, 23.327], [6.299, 9.679, 18.189], [6.362, 4.598, 18.045], [4.569, 9.512, 21.94], [1.042, 0.201, 18.128], [3.054, 4.412, 18.452], [4.615, 7.108, 19.573], [9.821, 10.627, 22.227], [1.073, 9.514, 21.94], [2.82, 5.377, 22.226], [8.069, 4.264, 21.938], [6.323, 5.722, 20.016], [0.712, 4.443, 14.563], [2.587, 2.74, 19.469], [7.936, 8.453, 17.96], [1.034, 5.266, 18.381], [9.82, 1.495, 23.699], [1.068, 6.788, 21.742], [4.59, 5.749, 18.021], [4.644, 8.453, 17.946], [0.398, 8.029, 14.195], [5.111, 7.457, 13.946], [10.203, 3.092, 15.088], [2.297, 9.459, 15.985], [2.155, 4.95, 15.364], [9.291, 0.572, 11.235], [6.3, 8.322, 19.838], [1.811, 0.446, 14.185], [8.115, 5.764, 18.034], [8.221, 0.434, 18.059], [6.827, 6.819, 11.954], [6.564, 6.463, 13.654], [6.733, 3.818, 16.296], [9.818, 0.272, 20.118], [6.306, 0.634, 19.907], [7.165, 3.44, 14.651], [8.3, 9.038, 14.873], [6.916, 1.682, 14.261], [5.586, 0.752, 14.968], [4.916, 3.303, 18.735], [4.433, 10.13, 14.088], [1.093, 8.126, 15.935]]}, "run_times": ["melt and quench of 2 cells with the learned potential PET-MAD, 64 runs (167 atoms): 2,322 to 6,673 s each on 4 vCPUs (AMD EPYC, Intel Xeon).", "r²SCAN relaxation, 127 runs (167 atoms): 107 to 737 s each on 16 vCPUs (AMD EPYC, Intel Xeon).", "HSE06 single point, 4 runs (167 atoms): 471 to 529 s each on 16 vCPUs (AMD EPYC)."]}